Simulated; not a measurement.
{"formula": "RbScCr2O8", "space_group": "P-3m1", "property": "relaxed structure and formation energy", "method": {"name": "r²SCAN", "program": "dft", "known_error": "On oxides and halides in our tests, it missed measured formation enthalpies by 0.07 eV per atom and volumes by 1% on average. Its competing phases and elements may have used any of our builds. Put on one zero, their energies agreed within 0.13 meV per atom in nine of ten, but about one magnetic run in fifty ended in another state."}, "notes": ["A learned potential took the relaxation's first steps, and DFT finished it. No distortion of lower symmetry was looked for, except any that an order of spins or orbitals brings, so the crystal may be unstable against one.", "The hull is built from a list of measured and predicted phases of these elements, in the same method. Most of those were relaxed by a learned potential and then loosely by DFT, which in a few left the potential's cell as it was.", "In our tests the cohesive energies of 22 transition metals missed by 0.4 eV per atom on average, and a compound carries its elements' errors in proportion.", "A label such as O1 counts that element's sites, in the structure's order.", "In a chromate or an alkali metal's vanadate, the gap in r²SCAN can be too wide, as four were by 15 to 23% in our tests."], "structure": {"cell": {"a": 5.569, "c": 7.638}, "sites": [["Rb", "1a", 0, 0, 0], ["Sc", "1b", 0, 0, 0.5], ["Cr", "2d", "1/3", "2/3", 0.2643], ["O", "2d", "1/3", "2/3", 0.0555], ["O", "6i", 0.1713, 0.8287, 0.3342]], "relaxed_in": "r²SCAN", "before_relaxation": {"source": "a calculated one from the Materials Cloud three-dimensional crystals database, as copied in the data set Massive Atomic Diversity", "space_group": "P-3m1", "cell": {"a": 5.56, "c": 7.643}, "sites": [["Rb", "1a", 0, 0, 0], ["Sc", "1b", 0, 0, 0.5], ["Cr", "2d", "1/3", "2/3", 0.2651], ["O", "2d", "1/3", "2/3", 0.0558], ["O", "6i", 0.1708, 0.8292, 0.3348]]}}, "values": {"formation_energy_eV_per_atom": -2.373, "energy_above_hull_meV_per_atom": 0, "cohesive_energy_eV_per_atom": 5.25, "band_gap_eV": 2.64, "gap_is_direct": true, "least_direct_gap_eV": 2.64, "density_g_per_cm3": 2.93, "volume_Å3_per_atom": 17.09, "magnetic_order": "none", "dimensions_of_bonding": 3, "is_polar": false, "nearest_neighbours_Å": {"Cr–O": 1.6, "Sc–O": 2.08, "Rb–O": 3.04}, "neighbours": {"Rb": "12 O (6 at 3.04 and 6 at 3.24 Å)", "Sc": "6 O at 2.08 Å [ScO₆ octahedron, angles 87 to 93°]", "Cr": "4 O (1 at 1.60 and 3 at 1.65 Å) [CrO₄ tetrahedron]", "O1": "1 Cr at 1.60 Å and 3 Rb at 3.24 Å", "O2": "1 Cr at 1.65 Å, 1 Sc at 2.08 Å (Cr–O–Sc 161°) and 1 Rb at 3.04 Å"}, "shortest_distances_of_other_pairs_Å": {"Sc–Cr": 3.68, "Rb–Cr": 3.8, "Rb–Sc": 3.82}, "lowest_mixture_of_other_formulas": [{"formula": "Sc2Cr3O12", "space_group": "R32", "share_of_atoms": 0.472, "formation_energy_eV_per_atom": -2.385, "structure_is_from": "our own calculations"}, {"formula": "Rb2Cr2O7", "space_group": "C2/c", "share_of_atoms": 0.458, "formation_energy_eV_per_atom": -2.033, "structure_is_from": "the Materials Project"}, {"formula": "Sc2O3", "space_group": "Ia-3", "share_of_atoms": 0.069, "formation_energy_eV_per_atom": -3.857, "structure_is_from": "the Materials Project"}], "energy_above_that_mixture_meV_per_atom": -47}, "notes_on_the_results": {"notes": ["Through its 6 O, Sc shares corners with 6 Cr. Through its 4 O, Cr shares corners with 3 Sc. That count leaves out Rb.", "The formation energy is relative to bcc Rb, hcp Sc (ferromagnetic in r²SCAN, unlike the real metal; the moments lower that metal by about 40 meV per Sc atom), antiferromagnetic bcc Cr and O₂ molecules.", "Another structure of this formula, one from Alexandria in space group P-3, is level with the crystal, and has nearly the same volume.", "No moments survive from a start with parallel spins.", "The band gap is direct, at Γ."]}, "run_times": {"relaxation_and_ground_state": ["r²SCAN single point, 2 runs (12 atoms): 9 s (240 k-points) and 13 s (48 k-points, spin-polarised) on 4 vCPUs (AMD EPYC).", "r²SCAN relaxation (12 atoms, 48 k-points, 5 steps): 9 s on 4 vCPUs (AMD EPYC).", "r²SCAN single point with band energies, 2 runs (12 atoms, 48 k-points): 6 s (bands at 8 k-points) and 9 s (bands at 38 k-points) on 4 vCPUs (AMD EPYC).", "Together these used 3.1 vCPU-minutes."]}}